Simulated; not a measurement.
{"formula": "Ba2Ca2Bi3", "space_group": "C2/m", "property": "effective masses", "method": {"name": "r²SCAN+rVV10 without spin–orbit coupling or phonons, as the bare bands' conductivity masses, averaged over each edge's carriers at 300 K", "program": "The DFT code and BoltzTraP2 26.3.1", "known_error": "Without spin–orbit coupling, masses in compounds of Tl, Pb, Bi, Po or At can be far off, and in our tests on two lead chalcogenides were about four times the measured ones or more."}, "notes": ["A carrier's mass is the harmonic mean over directions.", "The distance to the next band is the least at one k-point, among the states within 0.1 eV of the edge.", "Spin–orbit coupling on its heavy atoms can change the masses markedly.", "Values are capped at 50 mₑ. A heavier mass is only rough, and the interpolation's noise can make it far too light.", "Coordinates of k are in the reciprocal axes of the conventional cell.", "The remaining notes are on the crystal's structure and ground state.", "The ground state's two gaps alone don't show whether spin–orbit coupling has inverted the bands.", "Without spin–orbit coupling, the gap in r²SCAN+rVV10 of a compound of Pb, Bi or Po can be far wider than the real one, as it is in PbTe and Bi₂Te₃.", "With spin–orbit coupling a gap in r²SCAN+rVV10 is usually too narrow, unless the bands are inverted, so it needn't be nearer the real one than the gap without."], "caution": "Some of these results are doubtful; see the notes after them.", "values": {"electron_mass_mₑ": 0.72, "electron_masses_by_direction_mₑ": {"at 11° from the normal to the bc plane": 0.42, "along b": 0.64, "at 11° from c": 4.7}, "electron_density_of_states_mass_mₑ": 1.2, "effective_density_of_conduction_states_at_300_K_per_cm3": 3.2e+19, "conduction_bottom_at": "near k = (0.2, 0, 0.23)", "distance_to_the_next_conduction_band_eV": 0.39, "hole_mass_mₑ": 0.88, "hole_masses_by_direction_mₑ": {"along b": 0.35, "along a": 1.9, "normal to the ab plane": "over 50"}, "hole_density_of_states_mass_mₑ": 1.7, "effective_density_of_valence_states_at_300_K_per_cm3": 5.6e+19, "valence_top_at": "zone-boundary point k = (1, 0, 0)", "distance_to_the_next_valence_band_eV": 0.15}, "structure": {"cell": {"a": 18.502, "b": 5.262, "c": 14.513, "beta": 127.23}, "sites": [["Ba", "4i", 0.1109, 0, 0.4626], ["Ba", "4i", 0.2302, 0, 0.8236], ["Ca", "4i", 0.0917, 0, 0.1641], ["Ca", "4i", 0.4439, 0, 0.1743], ["Bi", "4i", 0.1312, 0, 0.9784], ["Bi", "4i", 0.3464, 0, 0.6847], ["Bi", "4i", 0.4141, 0, 0.3756]], "relaxed_in": "r²SCAN+rVV10", "starting_structure": "a calculated one from the Alexandria database"}, "ground_state": {"method": "r²SCAN+rVV10", "program": "dft", "energy_above_hull_meV_per_atom": 45, "magnetic_order": "none"}, "notes_on_the_results": {"notes": ["Holes, whose edge lies at the zone-boundary point k = (1, 0, 0): 0.35 mₑ along b, 1.90 along a and 62 normal to the ab plane, with a harmonic mean of 0.88. Their density-of-states mass, with all bands and valleys, is 1.70 mₑ. At the edge's own wavevector, the next band lies 0.33 eV lower. Among the states within 0.1 eV of the edge, that vertical distance falls to about 0.15 eV.", "Spin–orbit coupling may invert these bands, which would make these masses false."]}, "run_times": {"this_property": ["r²SCAN+rVV10 single point with band energies, 7 runs (14 atoms, 48 k-points): from 9 s (bands at 1 k-point) to 45 s (bands at 320 k-points) on 16 vCPUs (AMD EPYC), summing to 3.4 min.", "BoltzTraP2, band interpolation and Boltzmann transport (14 atoms, 5 bands, 619 irreducible k-points): 16 s on 4 vCPUs (AMD EPYC).", "Together these used 55 vCPU-minutes."]}}